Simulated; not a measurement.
{"property": "capture of carriers at a defect's level", "host": "hexagonal La₂O₃", "formula": "La2O3", "space_group": "P-3m1", "defect": "an interstitial H", "symbol": "H_i", "level": "(0/-1)", "method": "Every value is calculated by DFT, and not measured, in our plane-wave PAW DFT code. Each is under its method's name: the screened hybrid HSE06; DD-r²SCAN, which is r²SCAN with a share of 1/ε∞ = 0.225 of unscreened exact exchange; the middle-range hybrid HISS; or plain r²SCAN, whose gap is too narrow. The cell has 120 sites, on r²SCAN's lattice, with one mean-value k-point and smooth cutoffs centred on 510 eV (HSE06 and HISS) and 540 eV (DD-r²SCAN and r²SCAN). Each charge's start came from a search of many sites, shapes and spins in r²SCAN and HSE06, on an earlier build. HSE06 relaxed those starts. To find two states that a downhill path joins, one charge's structure is then given the other charge and relaxed. Each method relaxed both states at those spins, and followed each along the line through the minima, with closed shells kept unpolarised. Lower electronic states were searched for at both minima's structures, and not at the other points. The points take a looser SCF tolerance than the default, which moved a test's energy by under 0.2 meV. Where the carrier leaves its orbital on the defect, the difference of the two curves is extended as a straight line. Levels have Kumagai and Oba's correction (Phys. Rev. B 89, 195205), and count from that method's own band edges. The ions beyond the cell are added, as a second vibration that a point charge displaces, to the relaxation energies, Huang–Rhys factors, light, barriers and cross-sections. Cross-sections follow Alkauskas, Yan and Van de Walle (Phys. Rev. B 90, 075202), on each method's anharmonic curves. All take HSE06's electron–phonon coupling with the bands within 26 meV of the edge, uncorrected for the cell's charge, and a point charge's Sommerfeld factor at HSE06's harmonic mean mass. That analysis is by our own code. There is no spin–orbit coupling, dispersion term, vibrational entropy or narrowing of the gap by vibrations.", "lab_check": {"result": "This kind missed most of the marks that were set before it was compared with measurements. Only its levels passed. The figures are HSE06's, mostly for Si, Ge and GaN, and no gate oxide or silicon nitride was checked.", "levels": "Passed in HSE06 and DD-r²SCAN, and missed in the other two. 55 of 57 were found, and missed by 0.13 eV on average (10% of the gap), and by up to 0.67. DD-r²SCAN's missed by 0.13, HISS's by 0.18 and r²SCAN's by 0.28. Differences within a host missed by 0.14 eV, which is 90% of their mean size, though those over 0.2 eV had the right sign in 93% of pairs. The only three in oxides (Ga₂O₃ and ZnO) were all about 0.4 eV too shallow (34 to 71% of their depth). HSE06's gaps of GaN and AlN are 8% too narrow, and the other hybrids' 5 to 16% too wide. Oxides' gaps may be further off.", "relaxation_energies": "Missed. 20 were too large by 0.17 eV on average (53% of the measured mean), as an offset and not a factor, and the other hybrids' were larger still. In GaN about 0.07 eV of that comes from how the measured ones are defined. Changes within a host were good to 28%, and those over 0.1 eV had the right sign in 96% of pairs. Ten phonon energies were 37% too low, largely as they leave out the ions beyond the cell.", "light": "Missed. All 16 energies were too low, by 0.45 eV on average (17%; DD-r²SCAN's missed by 12% and HISS's by 11%) and by up to 1.3 in ZnO, though changes over 0.2 eV within a host all had the right sign. Ten widths in GaN were within 11% on average, but their order was unreliable.", "cross_sections": "Missed badly. 30 of 44 got a value. The 16 that release under three times their relaxation energy were off by a median factor of 10, and by up to 10⁵. The other 14 were off by a median factor of about 6,000, and by up to 10¹⁰ or more, nearly all too low, as were all 7 at attractive centres.", "barriers": "Missed. The cross-sections' own had a value for only 11, which missed by 0.02 eV on average, or as much as their size. Of the 16 classical barriers on the curves, 8 were under 0.1 eV, and the rest were 0.12 to 2.3 eV. So a high barrier or a small cross-section here doesn't show that the real capture is slow."}, "known_error": "A random sample, of 69 levels of 25 defects, was repeated in HSE06 in a cell about twice as large, at one k-point. In gaps over 2 eV the levels moved by 0.3% of the gap on average, the relaxation energies by 1.5% of their mean and the barriers by 5% of theirs. In narrower gaps those were 1.3%, 7% and 27%, the last mostly in a few cases. Cross-sections typically moved under twofold, but at worst by over 10⁵ (in Ge). By the later, fuller set of those repeats, about one in nine distances between the minima, and one in seven Huang–Rhys factors, moved by 10% or more. Searching 26 crossings in all coordinates changed their barriers by about 20% of their mean, and lowered 5 by over 0.1 eV. In a small cell, VASP's HSE06 repeated 172 sums of the two relaxation energies to 0.3% of their mean in the wider gaps, and to 0.5% in the narrower. In one more it ended in another electronic state, and was 55% higher. A barrier that rests on an extended curve is rough. Searching 61 defects again, with three times the random moves, found a lower state at 7 of their 183 stable charges (4%).", "definitions": "Q is the mass-weighted distance along the straight line from the higher charge's minimum (x = 0) to the lower's (x = 1). A charge's relaxation energy is its energy at the other's structure above its own minimum. Its phonon energy is from the cell's curvature along Q about that minimum, and its Huang–Rhys factor counts the phonons in its relaxation. A barrier on the curves is the least classical energy at which the two states meet, with the carrier at its band's edge. Tunnelling or a crossing off the line can make a real activation energy far lower, and a repulsive centre's field adds to it. Marcus's is (released − λ)²/4λ, for the mean relaxation energy λ, where the two are within twofold. A capture is inverted if it releases more than the final charge's relaxation energy. Light's energies are vertical ones, between the level and that band's edge. They're given where they lie in the gap and both charges keep the carrier on the defect, and don't show that it glows. A width is at half height, for a Gaussian. It takes one vibration along the line for all those in the cell, and so is narrower than they would give wherever soft and stiff ones both take part. A cross-section is for direct capture by many phonons alone, into one final structure, and is the coefficient over √(3kT/m), with the density-of-states mass. It leaves out capture through excited or hydrogen-like states, other vibrations, Auger capture and light, so a real one can be far larger. The carrier is taken to be in its band, though many oxides trap holes by themselves. A host's atom between the sites, with an empty site beside it, has sometimes just swung aside by about 1 Å, with its bonds whole. A small v is a vacancy.", "notes_with_values_in_HSE06_unless_they_name_another_method": ["In this host HSE06 traps a hole with no defect, about 0.29 eV from its band's edge. So a defect binds one only by as much as its level is deeper than that."], "band_gap_eV": {"HSE06": 5.24, "DD-r²SCAN": 6.03, "HISS": 5.89, "r²SCAN": 4.23}, "level_above_valence_band_eV": {"HSE06": 1.71, "DD-r²SCAN": 2.22, "HISS": 2.22, "r²SCAN": 1.16}, "distance_between_the_minima_u½Å": {"HSE06": 3.4, "DD-r²SCAN": 3.36, "HISS": 3.43, "r²SCAN": 3.15}, "longest_move_of_an_atom_Å": {"HSE06": 0.09, "DD-r²SCAN": 0.1, "HISS": 0.1, "r²SCAN": 0.09}, "part_of_each_relaxation_energy_from_ions_beyond_the_cell_eV": 0.31, "states": [{"charge": 0, "net_spin_μB": 1, "structure_in_HSE06": "One H lies between the sites, with 6 O at 2.47 Å and 6 La at 2.74 Å. Only an atom's twelve nearest neighbours are counted, and others may be as near as the last.", "relaxation_is_a_rough_one_from_an_extended_curve_in": "r²SCAN", "relaxation_energy_eV": {"HSE06": 1.15, "DD-r²SCAN": 1.22, "HISS": 1.3, "r²SCAN": 1.01}, "phonon_energy_meV": {"HSE06": 25, "DD-r²SCAN": 26, "HISS": 27, "r²SCAN": 25}, "Huang_Rhys_factor": {"HSE06": 38.0, "DD-r²SCAN": 39.0, "HISS": 42.0, "r²SCAN": 33.0}}, {"charge": -1, "net_spin_μB": 0, "structure_in_HSE06": "One H lies between the sites, with 6 O at 2.56 Å and 6 La at 2.65 Å. Only an atom's twelve nearest neighbours are counted, and others may be as near as the last.", "relaxation_energy_eV": {"HSE06": 1.28, "DD-r²SCAN": 1.33, "HISS": 1.4, "r²SCAN": 1.16}, "phonon_energy_meV": {"HSE06": 27, "DD-r²SCAN": 28, "HISS": 28, "r²SCAN": 27}, "Huang_Rhys_factor": {"HSE06": 41.0, "DD-r²SCAN": 42.0, "HISS": 44.0, "r²SCAN": 36.0}}], "electron_capture": {"reaction": "H_i(0) + e⁻ → H_i(-1)", "centre": "neutral", "energy_released_eV": {"HSE06": 3.53, "DD-r²SCAN": 3.81, "HISS": 3.67, "r²SCAN": 3.06}, "Marcus's_barrier_eV": {"HSE06": 1.11, "DD-r²SCAN": 1.25, "HISS": 1.0, "r²SCAN": 0.9}, "emitted_light_eV": {"HSE06": 2.26, "DD-r²SCAN": 2.48, "HISS": 2.27, "r²SCAN": 1.9}, "its_width_at_0_K_eV": {"HSE06": 0.51, "DD-r²SCAN": 0.52, "HISS": 0.53, "r²SCAN": 0.49}, "absorbed_light_that_frees_the_carrier_eV": {"HSE06": 4.68, "DD-r²SCAN": 5.04, "HISS": 4.97}, "direct_multiphonon_cross_section_at_300_K_cm²": {"HSE06": "under 1e-24", "DD-r²SCAN": "under 1e-24", "HISS": "under 1e-24", "r²SCAN": 1.4e-23}, "in_HSE06": {"coupling_eV_per_u½Å": 0.0086, "coupling_taken_at": "H_i(-1)", "Sommerfeld_factor_at_300_K": 1.0}}, "hole_capture": {"reaction": "H_i(-1) + h⁺ → H_i(0)", "centre": "attractive", "energy_released_eV": {"HSE06": 1.71, "DD-r²SCAN": 2.22, "HISS": 2.22, "r²SCAN": 1.16}, "barrier_rests_on_an_extended_curve_in": "HSE06, DD-r²SCAN and r²SCAN", "barrier_on_the_curves_eV": {"HSE06": 0.08, "r²SCAN": 0.01}, "Marcus's_barrier_eV": {"HSE06": 0.05, "DD-r²SCAN": 0.17, "HISS": 0.14, "r²SCAN": 0.0}, "emitted_light_eV": {"HSE06": 0.56, "DD-r²SCAN": 1.0, "HISS": 0.92}, "its_width_at_0_K_eV": {"DD-r²SCAN": 0.48, "HISS": 0.49}, "absorbed_light_that_frees_the_carrier_eV": {"HSE06": 2.98, "DD-r²SCAN": 3.55, "HISS": 3.62, "r²SCAN": 2.32}, "doubts_on_the_cross_section": "An attractive centre often captures much faster through its hydrogen-like states. A value over 1.9e-14 cm² passes what s-wave scattering allows at 300 K, so it only shows that the capture is very fast.", "direct_multiphonon_cross_section_at_300_K_cm²": {"HSE06": 4.8e-15, "DD-r²SCAN": 5.4e-17, "HISS": 2.1e-16, "r²SCAN": 3.1e-14}, "its_range_among_the_hybrids_in_decades": 1.9, "in_HSE06": {"coupling_eV_per_u½Å": 0.01, "coupling_taken_at": "H_i(0)", "Sommerfeld_factor_at_300_K": 8.5, "coefficient_at_300_K_cm³_per_s": 3.7e-08, "cross_section_cm²": {"150 K": 4.6e-15, "450 K": 5.2e-15}, "its_activation_energy_near_300_K_eV": 0.01}}, "agreement_between_methods": {"the_level_lies": {"in the gap's lower half": "HSE06, DD-r²SCAN, HISS and r²SCAN"}, "the_lower_barrier_on_the_curves_is": {"the hole's": "HSE06, DD-r²SCAN, HISS and r²SCAN"}, "the_electron's_capture_is": {"inverted": "HSE06, DD-r²SCAN, HISS and r²SCAN"}, "the_hole's_capture_is": {"inverted": "HSE06, DD-r²SCAN, HISS and r²SCAN"}, "range_of_λ_among_the_hybrids_as_percent_of_its_mean": 11}, "atoms_in_HSE06": {"orbital_that_takes_the_carrier": "By Löwdin's projections at x = 0.5 and one k-point, which can make like atoms differ, it has 42% on H1 (mostly s), 5% on O2 (mostly p) and 5% on O5 (mostly p), and 2% on the half of the atoms that is furthest from the defect.", "bonds_and_near_distances_that_change_most_Å_from_0_to_-1": ["O11–La6 2.736 → 2.864", "La1–O8 2.737 → 2.864", "La2–O9 2.736 → 2.862", "O12–La5 2.737 → 2.862", "La4–O13 2.737 → 2.854", "La3–O10 2.737 → 2.853"], "columns": "atom | place at x = 0, in Å from the defect's middle | move to x = 1, in Å | moments at x = 0 and 1, in μB | Bader charges likewise", "nearest_atoms": ["H1 | 0.00 0.00 0.00 | 0.00 0.00 0.00 | 0.43 0.00 | -0.10 -0.60", "O1 | 1.99 1.15 -0.90 | 0.07 0.04 -0.03 | 0.06 0.00 | -1.38 -1.39", "O2 | 0.00 -2.30 -0.90 | 0.00 -0.09 -0.04 | 0.06 0.00 | -1.38 -1.39", "O3 | -1.99 1.15 -0.90 | -0.07 0.04 -0.03 | 0.06 0.00 | -1.38 -1.39", "O4 | 1.99 -1.15 0.90 | 0.07 -0.04 0.03 | 0.06 0.00 | -1.38 -1.39", "O5 | 0.00 2.30 0.90 | 0.00 0.09 0.04 | 0.06 0.00 | -1.38 -1.39", "O6 | -1.99 -1.15 0.90 | -0.07 -0.04 0.03 | 0.06 0.00 | -1.38 -1.39", "La1 | 1.96 -1.13 -1.54 | -0.06 0.04 0.06 | 0.03 0.00 | 2.13 2.12", "La2 | -1.96 -1.13 -1.54 | 0.06 0.04 0.06 | 0.03 0.00 | 2.13 2.12", "La3 | 0.00 2.27 -1.54 | 0.00 -0.07 0.06 | 0.03 0.00 | 2.13 2.12", "La4 | 0.00 -2.27 1.54 | 0.00 0.07 -0.06 | 0.03 0.00 | 2.13 2.12", "La5 | 1.96 1.13 1.54 | -0.06 -0.04 -0.06 | 0.03 0.00 | 2.13 2.12", "La6 | -1.96 1.13 1.54 | 0.06 -0.04 -0.06 | 0.03 0.00 | 2.13 2.12", "O7 | 0.00 0.00 -3.05 | 0.00 0.01 0.03 | 0.01 0.00 | -1.47 -1.47", "O8 | 1.97 -3.41 -3.06 | 0.00 -0.05 -0.04 | 0.00 0.00 | -1.47 -1.47", "O9 | -1.97 -3.41 -3.06 | 0.00 -0.05 -0.04 | 0.00 0.00 | -1.47 -1.47", "O10 | 1.97 3.41 -3.06 | 0.03 0.03 -0.03 | 0.00 0.00 | -1.47 -1.47", "O11 | -1.97 3.41 3.07 | 0.00 0.05 0.04 | 0.00 0.00 | -1.47 -1.47", "O12 | 1.97 3.41 3.07 | 0.00 0.05 0.04 | 0.00 0.00 | -1.47 -1.47", "O13 | -1.97 -3.41 3.07 | -0.03 -0.03 0.03 | 0.00 0.00 | -1.47 -1.47"]}, "curves_in_HSE06": {"columns": "x | Q in u½Å | the cell's energy in eV above its own minimum, of H_i(0) | of H_i(-1). Brackets mark a point that the curve leaves out, as one charge's electrons are changing their state there or before it, and a dash one that wasn't obtained.", "points": ["-1.70 | -5.77 | 2.602 | (6.598)", "-1.25 | -4.25 | 1.402 | 4.755", "-0.82 | -2.79 | 0.603 | 3.163", "-0.40 | -1.37 | 0.143 | 1.887", "0.00 | 0.00 | 0.000 | 0.967", "0.25 | 0.85 | 0.054 | 0.546", "0.50 | 1.70 | 0.215 | 0.244", "0.75 | 2.55 | 0.479 | 0.061", "1.00 | 3.40 | 0.839 | 0.000", "1.38 | 4.69 | (1.534) | 0.141", "1.78 | 6.05 | (2.176) | 0.600", "2.19 | 7.44 | – | 1.401", "2.62 | 8.90 | – | 2.600"]}, "host_crystal": {"primitive_cell_Å": ["3.9352 0.0000 0.0000", "-1.9676 3.4080 0.0000", "0.0000 0.0000 6.1270"], "supercell_matrix": [[2, 4, 0], [2, -2, 0], [-1, -2, -2]], "nearest_image_Å": 13.6, "means_over_directions_in_r²SCAN": {"optical_permittivity": 4.45, "static_permittivity": 26.2, "mean_longitudinal_optical_phonon_meV": 64}, "masses_of_one_band_and_valley_in_HSE06": {"electron": {"density_of_states": 1.0, "harmonic_mean": 1.0}, "hole": {"density_of_states": 2.3, "harmonic_mean": 1.9}}}, "notes_on_the_results": {"notes_with_values_in_HSE06_unless_they_name_another_method": ["This H_i(0) lies 0.14 eV above the lowest that was found at that charge, and so is metastable. The level between the two charges' lowest states is at 1.84 eV from the valence band's edge.", "H_i(0) is never the lowest charge (a negative U), by at least 1.48 eV: +1 and -1 are equal at 3.32 eV from the valence band's edge."]}, "run_times": ["HSE06 relaxation and search for lower electronic states in our DFT code, 3 runs (121 atoms): 20 to 25 s each on one H200.", "HSE06 in our DFT code: both charges' relaxations, the points of both curves, and the searches for lower electronic states (121 atoms): 144 s on one H200.", "HSE06 relaxation of the perfect supercell, and band edges in the primitive cell, in our DFT code (120 atoms): 19 s on one H200.", "HSE06 electron–phonon couplings with the band edges in our DFT code (121 atoms): 153 s on one H200.", "DD-r²SCAN in our DFT code: both charges' relaxations, the points of both curves, and the searches for lower electronic states (121 atoms): 179 s on one H200.", "DD-r²SCAN relaxation of the perfect supercell, and band edges in the primitive cell, in our DFT code (120 atoms): 19 s on one H200.", "HISS in our DFT code: both charges' relaxations, the points of both curves, and the searches for lower electronic states (121 atoms): 176 s on one H200.", "HISS relaxation of the perfect supercell, and band edges in the primitive cell, in our DFT code (120 atoms): 31 s on one H200.", "r²SCAN in our DFT code: both charges' relaxations, the points of both curves, and the searches for lower electronic states (121 atoms): 593 s on 32 vCPUs (AMD EPYC).", "r²SCAN relaxation of the perfect supercell, and band edges in the primitive cell, in our DFT code (120 atoms): 18 s on 32 vCPUs (AMD EPYC)."]}